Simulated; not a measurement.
{"step": "COOH* → CO* + OH*", "face": "Co(0001)", "about": "Part of a network of reactions for the thermal atomic layer deposition of Co on itself. The slab was cut from the crystal at rev-vdW-DF2's lattice (a = 2.478, c = 4.003 Å), and is 6.0 Å thick, with its lowest 50% of atoms held. It's a magnet in rev-vdW-DF2, with up to 1.7 μB on an atom, and the learned potentials that proposed its structures take no spin. In rev-vdW-DF2's tests of this slab with Cl, CO and an adatom, a finer k-mesh than the energies' moved an energy of adsorption by up to 0.02 eV (1.2%), a wider cell (where the site was the same) by 0.01 eV (0.7%), and more held layers by 0.02 eV (0.9%), where the percentages are of those energies' mean size. r²SCAN+rVV10 makes the clean slab a stronger magnet than rev-vdW-DF2 does (1.80 μB an atom against 1.67), and can stand apart on it: counted from CH₄ and H₂, it puts a C atom 0.67 eV higher, against at most 0.13 on the pure metals without spin.", "method": "Plane-wave PAW DFT in our DFT code. rev-vdW-DF2 made the structures and vibrations, from starts that learned potentials proposed, and r²SCAN+rVV10, optB88-vdW and RPBE are single points on those structures. optB88-vdW is close kin to rev-vdW-DF2, so their agreement shows little, and RPBE has no dispersion, so it binds large fragments too weakly. A star marks what is adsorbed. Each fragment is alone in its cell on a clean face, where a film that grows is crowded and rough. Energies are electronic, with no zero-point energy unless they say so. The slab is Co64, with its lowest 32 atoms held, in a cell of 0.85 nm² by 22.5 Å, with a dipole correction. Its k-mesh is 2×2 shifted for structures and 3×3 shifted for energies, which are extrapolated from a Gaussian smearing of 0.2 eV. Each energy had a search for lower electronic states. rev-vdW-DF2's also tested for a magnet, and the other methods have spin only where it found one. Wavenumbers are with the slab held still, so by the reduced mass the stretch of a bond to one of its atoms is too low, by up to about half where that atom is much the lighter. Reactants and products are each at their lowest found, and apart, from runs that aren't among those timed here. Atoms count as bonded within 1.22 times the sum of their covalent radii plus 0.1 Å, and hollows of different stacking aren't told apart.", "search": "The learned potential PET-MAD began 18 scans and 40 guesses with the bonds half made, and refined the lowest, which it also tried at 24 other places. Another learned potential climbed from 32 copies of the lowest tops. DFT tried 2 of the lowest paths, and a lower one may exist. Moves between sites and conformers are taken to be faster than the step. One calculator jumped between all these structures, which is the likely cause of any warning on its trajectory's energy.", "known_errors": ["Against 15 barriers of small molecules on Ru, Rh, Ir and NiAl, derived from measurements (three are those of functionals that match molecular beams, one of them RPBE), the mean absolute error was 0.41 eV (46% of the mean size) in rev-vdW-DF2, 0.50 (55%) in r²SCAN+rVV10, 0.35 (39%) in optB88-vdW and 0.16 (18%) in RPBE. On average rev-vdW-DF2 put the 7 from the gas 0.56 eV (77%) too low, the 5 splittings on the surface 0.29 eV (31%) too low and the 3 recombinations 0.28 eV (22%) too high. In rev-vdW-DF2, 29 differences between them of over 0.2 eV (0.87 on average) were 58% off, and 86% had the right sign. So rev-vdW-DF2 missed our pass mark (0.2 eV and 25%, with differences under 50% off and 85% right in sign). RPBE met it. Trends between faces are barely tested. No measured case had a halogen, a precursor or a large ligand, or was on Mo or a silicide.", "A random 162 steps were searched again on PET-MAD alone, about three times as hard and from another seed. In rev-vdW-DF2 its top was over 0.1 eV lower (about 14% of a typical barrier) in 24, and that much higher in 11. Only 10 of the lower ones were converged saddles that lead to the products, and those were at most 0.5 eV lower.", "As a test of the program alone, VASP made r²SCAN+rVV10 single points on the same structures for 1099 steps of smaller fragments without spin. Its barriers differed from our DFT code's by a mean 0.004 eV (0.6% of their mean size), and by at most 0.03."], "outcome": "The top is a saddle that was converged on DFT's forces, with a negative curvature along its mode. DFT relaxations from its two sides gave the structures before and after it. Those could stop at 0.05 eV/Å, so either may be a shelf and no true minimum. The saddle's mode hardly changes the reacting C–O distance, so it's mainly another motion, such as a turn, a slide or an approach to the slab.", "top_above_the_reactants_eV": {"rev-vdW-DF2": 0.37, "r²SCAN+rVV10": 0.45, "optB88-vdW": 0.33, "RPBE": 0.29, "range": "0.16 eV, 44% of their mean size (0.12 eV without RPBE)"}, "reaction_energy_eV": {"rev-vdW-DF2": -1.04, "r²SCAN+rVV10": -1.07, "optB88-vdW": -1.07, "RPBE": -0.93, "range": "0.14 eV, 14% of their mean size (0.03 eV without RPBE)", "signs": "agree"}, "rates": {"about": "By transition-state theory, at kT/h over the highest in free energy of the top and the two sides, with no tunnelling, diffusion or count of equivalent paths. Where two fragments meet, a constant is per site, and is to be multiplied by both coverages. The adsorbate's atoms vibrate harmonically on a rigid slab, with imaginary modes and those under 50 cm⁻¹ raised to that, which understates the entropy of what is loosely bound.", "°C": [200, 300, 400], "forward": {"rev-vdW-DF2_zero_point_change_to_the_top_eV": -0.05, "rev-vdW-DF2_prefactor_over_the_top_at_300_°C_per_s": "7.1e+12", "log10_rate_constant_per_s": {"rev-vdW-DF2": [9.4, 10.1, 10.5], "r²SCAN+rVV10": [8.6, 9.4, 9.9], "optB88-vdW": [9.9, 10.5, 10.9], "RPBE": [10.3, 10.8, 11.2], "range": [1.7, 1.4, 1.3], "range_without_RPBE": [1.3, 1.1, 1.0]}}, "backward": {"rev-vdW-DF2_zero_point_change_to_the_top_eV": 0.04, "rev-vdW-DF2_prefactor_over_the_top_at_300_°C_per_s": "4.8e+12", "log10_rate_constant_per_s": {"rev-vdW-DF2": [-2.7, -0.1, 1.8], "r²SCAN+rVV10": [-3.9, -1.0, 1.0], "optB88-vdW": [-2.5, 0.1, 1.9], "RPBE": [-0.7, 1.6, 3.2], "range": [3.2, 2.6, 2.2], "range_without_RPBE": [1.4, 1.1, 0.9]}}}, "in_rev-vdW-DF2": {"apart": {"COOH*": "O to 2 Co; C to 1 Co", "CO*": "C to 3 Co", "OH*": "O to 3 Co"}, "along_the_path": {"before": {"eV_against_the_top_on_the_structures_mesh": -0.02, "parting_C2–O3_Å": 1.46, "bonded": "C to 1 Co; O to 1 Co"}, "top": {"eV_against_the_top_on_the_structures_mesh": 0.0, "parting_C2–O3_Å": 1.5, "bonded": "C to 1 Co; O to 1 Co"}, "after": {"eV_against_the_top_on_the_structures_mesh": -1.32, "parting_C2–O3_Å": 3.12, "bonded": "C to 1 Co; O to 3 Co"}}, "at_the_top": {"bonds_to_the_slab_Å": {"C2–Co(s)": [1.89], "O3–Co(s)": [2.15]}, "own_bonds_Å": {"O1–C2": 1.2, "C2–O3": 1.5, "O3–H4": 0.99}, "bader_charge_e": -0.48, "bader_charges_e": {"O1": -1.13, "C2": 1.12, "O3": -1.03, "H4": 0.56}, "work_function_eV": {"clean": 5.21, "with_it": 5.18}, "d_band_centre_of_the_bonded_atoms_when_clean_eV": -1.39, "moment_of_the_cell_μB": {"clean": 106.89, "with_it": 106.32}, "largest_move_of_a_slab_atom_Å": 0.07, "wavenumbers_cm-1": "55i 39 110 189 270 410 446 544 671 1061 1730 3448", "structure_Å": "O1 0.00 0.00 2.94; C2 0.51 0.28 1.89; O3 1.73 1.16 1.95; H4 1.88 1.47 2.87; Co(s) 0.23 -0.06 0.05; Co(s) 1.53 2.15 0.06"}}, "run_times": ["a search for a fragment's poses with the learned potential PET-MAD (68 atoms): 439 s on 16 vCPUs (AMD EPYC).", "a search for a step's saddles with the learned potential PET-MAD (68 atoms): 1,343 s on 16 vCPUs (AMD EPYC).", "rev-vdW-DF2 search for a saddle and its ends in our DFT code, with the learned potential PET-MAD choosing the steps, 2 runs (68 atoms): 606 to 741 s each on 16 vCPUs (AMD EPYC).", "rev-vdW-DF2 relaxation of a slab in our DFT code (64 atoms): 82 s on 16 vCPUs (Intel Xeon).", "rev-vdW-DF2 single point on a slab in our DFT code, with a search for lower electronic states, 3 runs (64 to 68 atoms): 138 to 294 s each on 16 vCPUs (Intel Xeon).", "r²SCAN+rVV10 single point on a slab in our DFT code, with a search for lower electronic states, 2 runs (64 to 68 atoms): 241 to 670 s each on 16 vCPUs (AMD EPYC, Intel Xeon).", "optB88-vdW single point on a slab in our DFT code, with a search for lower electronic states, 2 runs (64 to 68 atoms): 277 to 545 s each on 16 vCPUs (Intel Xeon).", "RPBE single point on a slab in our DFT code, with a search for lower electronic states, 2 runs (64 to 68 atoms): 124 to 140 s each on 16 vCPUs (AMD EPYC).", "searches for saddles and their ends with a learned potential, and not DFT (68 atoms): 27 s on one shared H100.", "rev-vdW-DF2 force constants of an adsorbate by finite differences in our DFT code (68 atoms): 881 s on 16 vCPUs (Intel Xeon)."]}